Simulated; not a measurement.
{"formula": "SiO2", "space_group": "P3_221", "property": "point defect", "of": {"defect": "Zn on Si's site"}, "method": {"name": "HSE06 supercell at one k-point, with the atoms relaxed from where r²SCAN left them after a search in PBEsol, and corrected for its size, with r²SCAN's changes of energy in a larger supercell of 162 atoms", "program": "VASP 6.6.1, with our DFT code for the band gap and the permittivities, and pydefect 0.10.1 for the correction", "known_error": "This sort of defect wasn't checked systematically, but donors' levels deeper than 0.1 eV were 0.3 eV from measured ones on average, and anion vacancies' 0.5 eV; it binds localised holes less deeply than our study in r²SCAN, by up to 2 eV in the widest gaps; those tests had no larger supercell and no relaxation in the hybrid. This method failed a later check on impurities of many sorts, though it would have passed without the cases in Ge. It missed 11 of 52 measured levels, and we allowed at most a fifth. With each missed one put at a band edge, it was off by 17% of the gap on average, and a guess of mid-gap by 24%. That leaves out 54 more, which it hadn't settled or hadn't been run for. Of the 33 in hosts other than Ge it missed 2, and was off by 9%, against that guess's 24%."}, "notes": ["Charges from +4 to −2 were calculated, in a supercell of 72 atoms whose images lie 9.8 Å apart. There, at one mean-value k-point, away from Γ, VASP relaxed 40 defect structures with PBEsol, and then, with r²SCAN, the best at each charge that the defect held. A relaxation stops, often at its first step in the second functional, once it is predicted to gain under 4 meV more in the first or 8 meV in the second, and that gain is counted. One that runs out of steps may have up to 50 meV left. The size correction (after Kumagai and Oba) uses a static permittivity of 4.4 to 4.6 by axis.", "The remaining notes are on the crystal's structure and ground state.", "The gap in r²SCAN is typically 20 to 30% too narrow, by our tests."], "caution": "Some of these results are doubtful; see the notes after them.", "structure": {"cell": {"a": 4.923, "c": 5.418}, "sites": [["Si", "3a", 0.4693, 0, "2/3"], ["O", "6c", 0.1448, 0.7315, 0.5483]], "relaxed_in": "r²SCAN", "starting_structure": "a measured one from the Crystallography Open Database"}, "values": {"host_band_gap_eV": 7.81, "stable_charges": null, "transition_levels": [{"charges": "+4/+2", "above_valence_band_eV": null, "below_conduction_band_eV": null}, {"charges": "+2/+1", "above_valence_band_eV": null, "below_conduction_band_eV": null}, {"charges": "+1/0", "above_valence_band_eV": null, "below_conduction_band_eV": null}, {"charges": "0/-1", "above_valence_band_eV": null, "below_conduction_band_eV": null}, {"charges": "-1/-2", "above_valence_band_eV": 3.26, "below_conduction_band_eV": 4.54}], "capture_of_a_carrier": {"charge_before": -1, "captures": "electron", "zero_phonon_line_eV": 4.54, "relaxation_energy_eV": 0.85, "mean_phonon_energy_meV": 108, "huang_rhys_factor": 7.9, "classical_barrier_to_nonradiative_capture_eV": 3.99, "emission_peak_if_radiative_eV": 3.69, "emission_width_at_300_K_eV": 0.73}}, "ground_state": {"method": "r²SCAN", "program": "our DFT code", "energy_above_hull_meV_per_atom": 0, "magnetic_order": "none"}, "notes_on_the_results": {"notes": ["VASP then relaxed the perfect cell and eight of the defect's structures in HSE06, on the same lattice. The perfect cell's atoms moved by up to 0.02 Å, which gained 0.05 eV, and the defect's structures were given the same moves beforehand. The valence-band top is the perfect cell's highest level, moved by r²SCAN's step from its k-point to the true top. The gap of 7.81 eV is HSE06's by our DFT code on r²SCAN's structure, plus the 0.03 eV by which relaxing widened it at the cell's k-point.", "The study in r²SCAN has these doubts. At a charge of 0 the second hole comes out 3.05 eV less deep than the first, but from plain r²SCAN, which tends to spread such carriers. So that charge may well lie lower, and its energy and levels aren't settled. By this method a hole also traps itself in the perfect crystal, by 0.68 eV, so no more than the rest of its depth binds it to the defect. Whether a charge more positive than 0 is stable isn't known, since that turns on an energy that this method can't give. The hybrid started only from its structures, so a level beside a charge of 0 isn't settled here either.", "With r²SCAN, VASP also relaxed the states that are stable or nearly so in a larger supercell, of 162 atoms whose images lie 13.8 Å apart, and corrected them likewise. That changed their energies by +0.34 eV at +3, +0.20 eV at +2, +0.13 eV at +1, −0.04 eV at 0, −0.01 eV at −1 and +0.05 eV at −2. HSE06 wasn't run in that cell, and its energies at those charges are given the same changes. A still larger cell might move a level by up to as much again, either way.", "As the Fermi level rises through the gap, the defect's charge seems to go from +4 to +2, then +1, then 0, then −1, then −2. (+4/+2) isn't settled, and came out 0.66 eV above the valence-band top and 7.15 eV below the conduction-band bottom. It takes more than one electron at once (negative U), and there the charge +3 lies 0.86 eV higher. (+2/+1) isn't settled, and came out 1.38 eV above the valence-band top and 6.43 eV below the conduction-band bottom. (+1/0) isn't settled, and came out 1.68 eV above the valence-band top and 6.12 eV below the conduction-band bottom. (0/−1) isn't settled, and came out 2.00 eV above the valence-band top and 5.81 eV below the conduction-band bottom. (−1/−2) lies 3.26 eV above the valence-band top and 4.54 eV below the conduction-band bottom.", "Counting from the valence-band top, the study from r²SCAN's energies, in HSE06's gap of 7.78 eV on r²SCAN's structure, has (+2/0) at 1.18 eV; (0/−1) unsettled at 1.40 eV; (−1/−2) at 4.45 eV. That study's energy at a charge of −1 isn't plain r²SCAN's, whose self-interaction tends to spread a carrier. The trapped hole's energy is taken from its orbital, as calculated in the same structure without that carrier. Not all of that study's levels are settled.", "At a charge of −2, it has 4 O at 1.91 Å, where Si had 4 O at 1.61 Å. At a charge of −1, with one unpaired electron and 92% of the atoms' spin on four O and one Zn, it has 4 O at 1.84 to 1.87 Å, where Si had 4 O at 1.61 Å. At a charge of 0, with two unpaired electrons and 58% of the atoms' spin on two O, it has 4 O at 1.79 to 2.10 Å, where Si had 4 O at 1.61 Å, and lies 0.4 Å off the site. At a charge of +1, with one unpaired electron and 70% of the atoms' spin on one O, it has 2 O at 1.77 Å, where Si had 4 O at 1.61 Å (of which 2 O are now 2.25 to 2.38 Å away), and lies 0.7 Å off the site, and one O atom has moved 2.0 Å off its site, and two O have formed a bond of 1.34 Å. At a charge of +2, with two unpaired electrons and 92% of the atoms' spin on two O, it has 3 O at 1.84 to 2.15 Å, where Si had 4 O at 1.61 Å (of which 2 O are now 3.14 to 3.29 Å away), and lies 2.0 Å off the site, and one O atom has moved 1.8 Å off its site, and two O have formed a bond of 1.23 Å.", "The defect's own relaxation in HSE06 gained 2.61 eV at +4, 0.09 eV at +3, 0.08 eV at +2, 0.05 eV at +1, 0.19 eV at 0, 0.01 eV at −1 and 0.01 eV at −2. With self-interaction taken out, the study in r²SCAN traps a hole 4.45 eV from the valence-band top, at a charge of −1. Methods can differ by half an eV or more on such a carrier, even on one structure.", "At a charge of −1 the defect can capture an electron from the conduction-band bottom, which frees 4.54 eV. The atoms then move, by 2.0 amu^½ Å in mass-weighted distance, and give 0.85 eV to phonons, so the emission peaks at 3.69 eV. Of that relaxation, 0.41 eV is the correction for the cell's size, mostly for the ions' polarisation beyond it. The motion and its forces are only those within the cell. By the forces that set off that motion, the phonons' mean energy is 108 meV, and so the Huang–Rhys factor is 7.9. That makes the band 0.71 eV wide at half its height in the cold, and 0.73 eV at 300 K. The two states' parabolas cross 4.0 eV up, which is the classical barrier to capture without light. Any error in HSE06's gap passes into these energies. Stiff modes rule the phonons' mean energy, so the Huang–Rhys factor is a lower bound. In our one test, HSE06 put the emission of C in GaN 0.6 eV too low.", "At a charge of +4 and 0 at least one starting structure didn't settle, or rearranged the whole cell, and is left out.", "No charge more negative than −2 was calculated, so any level at which this Zn takes electrons into its own s shell is missing. Each charge's spin was chosen at a k-point that splits degenerate levels, and in PBEsol unless another came close there, so a higher one may be the true one. At a charge of +2 it has moved so far that it is really an interstitial beside a vacancy. Only the nearest neighbours are listed, so longer bonds may be left out.", "In r²SCAN another spin lay about as low at a charge of +2. The hybrid wasn't run with that spin, so such a charge may be more stable than it seems here.", "HSE06 often makes so wide a gap too narrow, by a few tenths of an eV or, in the widest, by over 2 eV, so levels may lie further from one edge or both than is given, and one just inside the true gap may be missed.", "This defect has no settled list of stable charges in HSE06 or DD-RSH-CAM, so the functionals aren't compared on those, or on whether it has donor or acceptor levels. The one level that can be compared is (−1/−2): r²SCAN, HSE06 and DD-RSH-CAM put it 57%, 42% and 51% of the way up their gaps, and differ by 15% of the gap. Levels that aren't settled in r²SCAN, HSE06 or DD-RSH-CAM are left out of this comparison, and the functionals may differ more on those. These results aren't independent: each hybrid starts from r²SCAN's structures and spins and tries no other charge, and r²SCAN takes HSE06's band edges."]}, "run_times": {"this_property": ["Our DFT code, r²SCAN single point (9 atoms, 5×5×5 k-mesh): 3 s on 4 vCPUs (AMD EPYC).", "Our DFT code, HSE06 single point with band energies (9 atoms, 4×4×4 k-mesh, bands at 3 k-points): 11 s on 16 vCPUs (AMD EPYC).", "Our DFT code, r²SCAN single point with band energies (9 atoms, 180 k-points, bands at 4 k-points): 4 s on 4 vCPUs (AMD EPYC).", "Our DFT code, r²SCAN DFPT Γ-point phonons, permittivity and Born charges with their ground state (9 atoms, 5×5×5 k-mesh, further k-points of its own for the field's response): 11 s on 16 vCPUs (AMD EPYC).", "pydefect, finite-size charge corrections, 63 runs: 2 to 5 s each on 4 vCPUs, summing to 2.6 min.", "Its runs, timed or not, include those on the perfect crystal, and the semilocal search for the defect's structures."]}}